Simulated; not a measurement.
{"material": "Si₀.₄₆₈₇₅Ge₀.₅₃₁₂₅/Si on Si₀.₅Ge₀.₅(001)", "family": "junctions of silicon, germanium and tin", "design": {"substrate": "Si0.5Ge0.5", "face": "001", "first": "Si0.46875Ge0.53125", "second": "Si"}, "junction": "Si₀.₄₆₈₇₅Ge₀.₅₃₁₂₅/Si on Si₀.₅Ge₀.₅(001)", "substrate": "Si0.5Ge0.5", "face": "001", "method": "VASP. Each layer is strained to the substrate's lattice and relaxed in r²SCAN+rVV10. Its band edges are HSE06's, plus the shift that spin–orbit coupling gives the valence edge in r²SCAN. A superlattice of the two, relaxed in r²SCAN, lines them up. An alloy's conduction edge is the centre of its lowest unfolded valley. Its valence edge comes from the centre of its cell's three top levels, split again by the standard three-band formula, with its parents' calculated splitting under this strain and the cell's own strength of spin–orbit coupling.", "check_against_measurements": {"summary": "Against 19 measured junctions on (001), the barrier for holes missed by 0.10 eV on average, which passed narrowly. Most were measured by only one laboratory each, 17 have pure silicon as one side, and only three differ in tin, by up to 10%. The four barriers for electrons all join silicon to alloys with at most 35% germanium, so those in germanium-rich or tin alloys are unchecked, as are junctions of germanium with its tin alloys, the (110) face and the gaps.", "properties": {"barrier for holes": {"bar": "met", "least_change_taken_as_resolved": "0.2 eV"}, "barrier for electrons": {"bar": "missed, with only four measured junctions against the six needed, though those were 0.05 eV off on average", "least_change_taken_as_resolved": "0.2 eV"}}}, "limits": "The atoms are at rest and the interfaces abrupt. Each layer is taken as coherent and uniform, whether or not it could be grown so. This method's gaps are mostly too small, by up to about 0.3 eV in cubic III–V compounds, 0.5 in cubic II–VI ones and 0.9 in ZnO, so it can close a narrow gap that is really open. Against the centre of the top levels in cells of 256 atoms, in r²SCAN without spin–orbit coupling, an alloy's valence edge was mostly within 0.04 eV, but up to 0.12 too low in alloys of very unlike anions, whose highest, partly localised level lay up to 0.18 above it. The small cell also mixes the valleys, so the conduction edge can lie 0.3 eV above the cell's lowest level, and is then uncertain by about 0.1.", "definition": "A barrier is the step in energy that a carrier meets in passing from the first layer into the second, as the mean of the superlattice's two interfaces. For electrons it is the second layer's conduction edge less the first's, and for holes the first layer's valence edge less the second's.", "barriers_eV": {"HSE06": {"electrons": -0.466, "holes": 0.234}, "HSE06 with spin–orbit coupling": {"electrons": -0.466, "holes": 0.293}}, "alignment_as_calculated": "of type II, with electrons in the second layer and holes in the first, whose edges lie 0.50 eV apart", "first_layer": {"material": "Si0.46875Ge0.53125", "cell": "one special quasirandom structure of 32 atoms", "unstrained_a_by_Vegards_law_A": 5.548, "mean_strain_in_plane_percent": -0.13, "strain_along_growth_axis_percent": -0.17, "mean_tensile_stress_in_plane_GPa": 0.0, "mean_bond_lengths_A": {"Ge–Ge": 2.438, "Si–Ge": 2.395, "Si–Si": 2.359}, "band_gap_eV": {"HSE06": 1.027, "HSE06 with spin–orbit coupling": 0.965}, "HSE06_valleys_above_conduction_edge_eV": {"Δ": [0.04, 0.04, 0.0], "X": [0.16, 0.16, 0.11], "L": [0.4, 0.41, 0.41, 0.42], "Γ": [1.4]}, "splitting_of_top_two_valence_bands_from_its_parents_under_this_strain_eV": 0.012, "small_cells_own_highest_level_above_the_valence_edge_eV": 0.003, "structure_before_relaxing": {"cell_A": [[7.836, 0.0, 0.0], [0.0, 7.836, 0.0], [0.0, 0.0, 11.109]], "symbols": ["Ge", "Ge", "Ge", "Ge", "Si", "Si", "Si", "Ge", "Ge", "Si", "Ge", "Ge", "Si", "Ge", "Ge", "Ge", "Ge", "Si", "Si", "Si", "Si", "Ge", "Si", "Si", "Ge", "Ge", "Ge", "Si", "Si", "Si", "Ge", "Si"], "positions_A": [[0.0, 0.0, 0.694], [1.959, 0.0, 2.083], [1.959, 1.959, 3.472], [0.0, 1.959, 4.86], [0.0, 0.0, 6.249], [1.959, 0.0, 7.638], [1.959, 1.959, 9.026], [0.0, 1.959, 10.415], [0.0, 3.918, 0.694], [1.959, 3.918, 2.083], [1.959, 5.877, 3.472], [0.0, 5.877, 4.86], [0.0, 3.918, 6.249], [1.959, 3.918, 7.638], [1.959, 5.877, 9.026], [0.0, 5.877, 10.415], [3.918, 0.0, 0.694], [5.877, 0.0, 2.083], [5.877, 1.959, 3.472], [3.918, 1.959, 4.86], [3.918, 0.0, 6.249], [5.877, 0.0, 7.638], [5.877, 1.959, 9.026], [3.918, 1.959, 10.415], [3.918, 3.918, 0.694], [5.877, 3.918, 2.083], [5.877, 5.877, 3.472], [3.918, 5.877, 4.86], [3.918, 3.918, 6.249], [5.877, 3.918, 7.638], [5.877, 5.877, 9.026], [3.918, 5.877, 10.415]]}, "structure_after_relaxing": {"cell_A": [[7.836, 0.0, 0.0], [0.0, 7.836, 0.0], [0.0, 0.0, 11.077]], "symbols": ["Ge", "Ge", "Ge", "Ge", "Si", "Si", "Si", "Ge", "Ge", "Si", "Ge", "Ge", "Si", "Ge", "Ge", "Ge", "Ge", "Si", "Si", "Si", "Si", "Ge", "Si", "Si", "Ge", "Ge", "Ge", "Si", "Si", "Si", "Ge", "Si"], "positions_A": [[-0.035, 0.014, 0.716], [1.975, 0.004, 2.082], [1.99, 1.989, 3.484], [-0.026, 1.958, 4.867], [0.024, 0.012, 6.262], [1.974, 0.03, 7.588], [1.988, 1.932, 8.976], [0.0, 1.96, 10.33], [0.026, 3.906, 0.716], [1.976, 3.913, 2.083], [1.99, 5.846, 3.485], [-0.0, 5.877, 4.902], [-0.031, 3.905, 6.262], [1.973, 3.888, 7.588], [1.989, 5.908, 8.977], [-0.004, 5.878, 10.381], [3.953, 0.012, 0.657], [5.859, 0.03, 2.104], [5.846, 1.931, 3.484], [3.943, 1.958, 4.867], [3.895, 0.01, 6.21], [5.863, 0.025, 7.594], [5.848, 1.986, 8.976], [3.918, 1.96, 10.33], [3.891, 3.908, 0.657], [5.86, 3.889, 2.104], [5.847, 5.908, 3.485], [3.919, 5.877, 4.898], [3.95, 3.907, 6.21], [5.863, 3.891, 7.594], [5.847, 5.846, 8.977], [3.922, 5.878, 10.378]]}}, "second_layer": {"material": "Si", "cell": "four atoms", "unstrained_a_by_Vegards_law_A": 5.432, "mean_strain_in_plane_percent": 2.01, "strain_along_growth_axis_percent": -1.54, "mean_tensile_stress_in_plane_GPa": 3.5, "mean_bond_lengths_A": {"Si–Si": 2.372}, "band_gap_eV": {"HSE06": 0.794, "HSE06 with spin–orbit coupling": 0.793}, "HSE06_valleys_above_conduction_edge_eV": {"Δ": [0.33, 0.33, -0.0], "X": [0.47, 0.47, 0.18], "L": [1.13, 1.13, 1.13, 1.13], "Γ": [2.26]}, "r2SCAN_splitting_of_top_two_valence_bands_eV": 0.239, "structure_before_relaxing": {"cell_A": [[3.918, 0.0, 0.0], [0.0, 3.918, 0.0], [0.0, 0.0, 5.332]], "symbols": ["Si", "Si", "Si", "Si"], "positions_A": [[0.0, 0.0, 0.666], [1.959, 0.0, 1.999], [1.959, 1.959, 3.332], [0.0, 1.959, 4.665]]}, "structure_after_relaxing": {"cell_A": [[3.918, 0.0, 0.0], [0.0, 3.918, 0.0], [0.0, 0.0, 5.348]], "symbols": ["Si", "Si", "Si", "Si"], "positions_A": [[-0.0, 0.0, 0.669], [1.959, -0.0, 2.006], [1.959, 1.959, 3.343], [0.0, 1.959, 4.68]]}}, "superlattice_before_relaxing": {"cell_A": [[7.836, 0.0, 0.0], [0.0, 7.836, 0.0], [0.0, 0.0, 32.66]], "symbols": ["Ge", "Ge", "Ge", "Ge", "Si", "Si", "Si", "Ge", "Ge", "Si", "Ge", "Ge", "Si", "Ge", "Ge", "Ge", "Ge", "Si", "Si", "Si", "Si", "Ge", "Si", "Si", "Ge", "Ge", "Ge", "Si", "Si", "Si", "Ge", "Si", "Ge", "Ge", "Ge", "Ge", "Ge", "Si", "Ge", "Ge", "Ge", "Si", "Si", "Si", "Ge", "Ge", "Ge", "Si", "Si", "Si", "Si", "Si", "Si", "Si", "Si", "Si", "Si", "Si", "Si", "Si", "Si", "Si", "Si", "Si", "Si", "Si", "Si", "Si", "Si", "Si", "Si", "Si", "Si", "Si", "Si", "Si", "Si", "Si", "Si", "Si", "Si", "Si", "Si", "Si", "Si", "Si", "Si", "Si", "Si", "Si", "Si", "Si", "Si", "Si", "Si", "Si"], "positions_A": [[7.801, 0.014, 0.716], [1.975, 0.004, 2.082], [1.99, 1.989, 3.484], [7.81, 1.958, 4.867], [0.024, 0.012, 6.262], [1.974, 0.03, 7.588], [1.988, 1.932, 8.976], [0.0, 1.96, 10.33], [0.026, 3.906, 0.716], [1.976, 3.913, 2.083], [1.99, 5.846, 3.485], [7.836, 5.877, 4.902], [7.805, 3.905, 6.262], [1.973, 3.888, 7.588], [1.989, 5.908, 8.977], [7.832, 5.878, 10.381], [3.953, 0.012, 0.657], [5.859, 0.03, 2.104], [5.846, 1.931, 3.484], [3.943, 1.958, 4.867], [3.895, 0.01, 6.21], [5.863, 0.025, 7.594], [5.848, 1.986, 8.976], [3.918, 1.96, 10.33], [3.891, 3.908, 0.657], [5.86, 3.889, 2.104], [5.847, 5.908, 3.485], [3.919, 5.877, 4.898], [3.95, 3.907, 6.21], [5.863, 3.891, 7.594], [5.847, 5.846, 8.977], [3.922, 5.878, 10.378], [7.801, 0.014, 11.793], [1.975, 0.004, 13.159], [1.99, 1.989, 14.561], [7.81, 1.958, 15.943], [0.026, 3.906, 11.793], [1.976, 3.913, 13.159], [1.99, 5.846, 14.562], [7.836, 5.877, 15.978], [3.953, 0.012, 11.734], [5.859, 0.03, 13.18], [5.846, 1.931, 14.561], [3.943, 1.958, 15.943], [3.891, 3.908, 11.734], [5.86, 3.889, 13.181], [5.847, 5.908, 14.562], [3.919, 5.877, 15.974], [0.0, 0.0, 17.283], [1.959, 0.0, 18.621], [1.959, 1.959, 19.958], [0.0, 1.959, 21.295], [0.0, 0.0, 22.632], [1.959, 0.0, 23.969], [1.959, 1.959, 25.306], [0.0, 1.959, 26.643], [0.0, 0.0, 27.98], [1.959, 0.0, 29.317], [1.959, 1.959, 30.654], [0.0, 1.959, 31.991], [0.0, 3.918, 17.283], [1.959, 3.918, 18.621], [1.959, 5.877, 19.958], [0.0, 5.877, 21.295], [0.0, 3.918, 22.632], [1.959, 3.918, 23.969], [1.959, 5.877, 25.306], [0.0, 5.877, 26.643], [0.0, 3.918, 27.98], [1.959, 3.918, 29.317], [1.959, 5.877, 30.654], [0.0, 5.877, 31.991], [3.918, 0.0, 17.283], [5.877, 0.0, 18.621], [5.877, 1.959, 19.958], [3.918, 1.959, 21.295], [3.918, 0.0, 22.632], [5.877, 0.0, 23.969], [5.877, 1.959, 25.306], [3.918, 1.959, 26.643], [3.918, 0.0, 27.98], [5.877, 0.0, 29.317], [5.877, 1.959, 30.654], [3.918, 1.959, 31.991], [3.918, 3.918, 17.283], [5.877, 3.918, 18.621], [5.877, 5.877, 19.958], [3.918, 5.877, 21.295], [3.918, 3.918, 22.632], [5.877, 3.918, 23.969], [5.877, 5.877, 25.306], [3.918, 5.877, 26.643], [3.918, 3.918, 27.98], [5.877, 3.918, 29.317], [5.877, 5.877, 30.654], [3.918, 5.877, 31.991]]}, "superlattice_after_relaxing": {"cell_A": [[7.836, 0.0, 0.0], [0.0, 7.836, 0.0], [0.0, 0.0, 32.66]], "symbols": ["Ge", "Ge", "Ge", "Ge", "Si", "Si", "Si", "Ge", "Ge", "Si", "Ge", "Ge", "Si", "Ge", "Ge", "Ge", "Ge", "Si", "Si", "Si", "Si", "Ge", "Si", "Si", "Ge", "Ge", "Ge", "Si", "Si", "Si", "Ge", "Si", "Ge", "Ge", "Ge", "Ge", "Ge", "Si", "Ge", "Ge", "Ge", "Si", "Si", "Si", "Ge", "Ge", "Ge", "Si", "Si", "Si", "Si", "Si", "Si", "Si", "Si", "Si", "Si", "Si", "Si", "Si", "Si", "Si", "Si", "Si", "Si", "Si", "Si", "Si", "Si", "Si", "Si", "Si", "Si", "Si", "Si", "Si", "Si", "Si", "Si", "Si", "Si", "Si", "Si", "Si", "Si", "Si", "Si", "Si", "Si", "Si", "Si", "Si", "Si", "Si", "Si", "Si"], "positions_A": [[7.805, 0.005, 0.7], [1.967, -0.002, 2.094], [1.986, 1.991, 3.484], [7.81, 1.958, 4.871], [0.025, 0.013, 6.267], [1.975, 0.031, 7.588], [1.989, 1.931, 8.973], [0.0, 1.96, 10.325], [0.019, 3.915, 0.7], [1.966, 3.92, 2.086], [1.986, 5.845, 3.496], [7.836, 5.877, 4.913], [7.805, 3.904, 6.266], [1.975, 3.887, 7.587], [1.989, 5.909, 8.975], [7.831, 5.878, 10.38], [3.948, 0.004, 0.679], [5.869, 0.024, 2.108], [5.85, 1.929, 3.485], [3.943, 1.958, 4.864], [3.894, 0.012, 6.21], [5.862, 0.026, 7.594], [5.848, 1.987, 8.974], [3.918, 1.96, 10.323], [3.897, 3.916, 0.68], [5.868, 3.895, 2.118], [5.85, 5.91, 3.497], [3.919, 5.877, 4.902], [3.951, 3.906, 6.209], [5.862, 3.89, 7.593], [5.846, 5.845, 8.975], [3.922, 5.878, 10.374], [7.799, 0.016, 11.79], [1.978, 0.006, 13.147], [1.995, 1.983, 14.558], [7.809, 1.958, 15.937], [0.028, 3.904, 11.79], [1.978, 3.91, 13.157], [1.995, 5.851, 14.546], [7.836, 5.876, 15.954], [3.955, 0.014, 11.726], [5.857, 0.033, 13.178], [5.842, 1.936, 14.558], [3.943, 1.958, 15.95], [3.89, 3.906, 11.726], [5.858, 3.886, 13.17], [5.842, 5.903, 14.546], [3.919, 5.876, 15.964], [0.001, 0.003, 17.326], [1.967, 0.005, 18.64], [1.963, 1.96, 19.974], [0.001, 1.959, 21.304], [0.001, -0.001, 22.637], [1.958, -0.0, 23.972], [1.959, 1.959, 25.305], [0.0, 1.959, 26.638], [-0.001, -0.0, 27.971], [1.957, -0.002, 29.303], [1.954, 1.954, 30.636], [-0.001, 1.96, 31.971], [-0.01, 3.913, 17.326], [1.967, 3.912, 18.63], [1.962, 5.875, 19.965], [0.002, 5.877, 21.301], [0.0, 3.918, 22.637], [1.958, 3.918, 23.972], [1.959, 5.877, 25.305], [0.0, 5.877, 26.638], [0.002, 3.919, 27.971], [1.957, 3.921, 29.312], [1.954, 5.883, 30.647], [-0.006, 5.878, 31.978], [3.917, 0.001, 17.29], [5.87, -0.001, 18.64], [5.874, 1.957, 19.975], [3.918, 1.959, 21.309], [3.917, -0.001, 22.64], [5.878, -0.0, 23.971], [5.877, 1.959, 25.305], [3.917, 1.959, 26.64], [3.919, -0.0, 27.974], [5.879, -0.0, 29.308], [5.882, 1.965, 30.635], [3.919, 1.96, 31.955], [3.929, 3.915, 17.29], [5.87, 3.918, 18.65], [5.874, 5.878, 19.976], [3.916, 5.877, 21.307], [3.918, 3.918, 22.64], [5.878, 3.918, 23.971], [5.877, 5.877, 25.305], [3.918, 5.877, 26.639], [3.916, 3.919, 27.974], [5.879, 3.919, 29.299], [5.882, 5.872, 30.636], [3.924, 5.878, 31.962]]}, "run_times": ["r²SCAN+rVV10 relaxation of a strained layer in VASP, 2 runs (4 to 32 atoms): 91 to 1,211 s each on 16 vCPUs (AMD EPYC).", "r²SCAN and HSE06 levels of a strained layer in VASP, 2 runs (4 to 32 atoms): 33 to 1,340 s each on 16 vCPUs (AMD EPYC).", "r²SCAN levels of a strained layer, without and with spin–orbit coupling, in VASP, 2 runs (4 to 32 atoms): 32 to 420 s each on 16 vCPUs (AMD EPYC).", "r²SCAN relaxation of the superlattice in VASP (96 atoms): 308 s on 60 vCPUs (Intel Xeon)."]}